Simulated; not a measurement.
{"formula": "Hf4C2BiSb", "space_group": "P-6m2", "property": "plasma frequency and Fermi velocity", "method": {"name": "r²SCAN", "program": "The DFT code and BoltzTraP2 26.3.1", "known_error": "In our tests on 28 metals, its plasma frequencies missed the measured ones by 13% in the median and were mostly too high, most of all in the magnets Fe and FeSn, at 1.7 and 2.6 times the measured."}, "notes": ["BoltzTraP2 interpolated the bands from 300 irreducible k-points. The sums over the Fermi surface are at 300 K, without spin–orbit coupling. The plasma frequency is Drude's, unscreened. All electrons are taken to have one mean free path λ, which isn't calculated. Correlations that make electrons heavier are left out."], "values": {"plasma_frequency_eV": 5.1, "rms_fermi_velocity_1e5_m_per_s": 6.71, "resistivity_times_mean_free_path_1e-16_ohm_m2": 13.3, "lowest_plasma_frequency_eV": 2.9, "highest_plasma_frequency_eV": 5.9, "resistivity_times_mean_free_path_along_best_axis_1e-16_ohm_m2": 9.86, "resistivity_times_mean_free_path_along_worst_axis_1e-16_ohm_m2": 43.7}, "structure": {"cell": {"a": 3.434, "c": 13.897}, "sites": [["Hf", "2g", 0, 0, 0.3408], ["Hf", "2h", "1/3", "2/3", 0.1711], ["C", "2i", "2/3", "1/3", 0.2547], ["Bi", "1a", 0, 0, 0], ["Sb", "1d", "1/3", "2/3", 0.5]], "relaxed_in": "r²SCAN", "starting_structure": "a calculated one from the Open Quantum Materials Database"}, "ground_state": {"method": "r²SCAN", "program": "dft", "energy_above_hull_meV_per_atom": 45, "magnetic_order": "none"}, "notes_on_the_results": {"notes": ["The plasma frequency is 5.90 eV in the ab plane and 2.90 along c, with a root mean square of 5.10. On their own k-mesh, these sums have 0.39 states per eV and atom at the Fermi level.", "The resistivity times λ is 9.86 × 10⁻¹⁶ Ω m² in the ab plane and 43.7 along c, with a harmonic mean of 13.3."]}, "run_times": {"this_property": ["r²SCAN single point with band energies, 2 runs (8 atoms, 432 k-points): 27 s (bands at 72 k-points) and 36 s (bands at 120 k-points) on 4 vCPUs (AMD EPYC).", "r²SCAN single point with band energies, 3 runs (8 atoms, 432 k-points): from 21 s to 23 s (both of those: bands at 320 k-points) on 16 vCPUs (AMD EPYC), summing to 65 s.", "BoltzTraP2, band interpolation and Boltzmann transport, 3 runs (8 atoms, 7 bands): from 8 s (120 irreducible k-points) to 10 s (72 irreducible k-points) on 4 vCPUs (AMD EPYC), summing to 27 s.", "Together these used 23 vCPU-minutes."]}}